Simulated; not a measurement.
{"formula": "Ba3(BO3)P", "space_group": "P6_3/mmc", "property": "Seebeck coefficient against doping and temperature", "of": {"carriers": "electrons"}, "method": {"name": "Boltzmann equation at a constant relaxation time, on r²SCAN's bands with spin–orbit coupling", "program": "The DFT code and BoltzTraP2 26.3.1", "known_error": "In our only tests with gaps over 1 eV in r²SCAN, on three oxides and TiCoSb, whose gaps reach 2.2 eV, it fell short of all 14 measured coefficients, typically by a third. Our checks add no k-points between the lines that a note describes, so a value can occasionally be off by several times what they show, above all where many bands cross near an edge, as in a supercell."}, "notes": ["Each mass is that of one parabolic band with as many electrons and the same conductivity or Seebeck coefficient.", "The values without an axis are for grains of all orientations side by side.", "While one sign of carrier conducts, the coefficient depends on how the relaxation time changes with energy, and not on its length. The second set of values has scattering in proportion to the density of states, which in doped crystals missed measurements by more, nearly always falling short, and sometimes had the wrong sign.", "The highest power factor is sought among the dopings of 10¹⁷ to 10²¹ per cm³ that give the coefficient the carriers' own sign, and leave the Fermi level within 0.5 eV of the gap.", "Doping only moves the Fermi level in the static crystal's bands, which is crude at 10²¹ per cm³. Phonon drag and polarons are left out, and whether the crystal can be so doped or so heated isn't calculated.", "The remaining notes are on the crystal's structure and ground state.", "The gap in r²SCAN is typically 20 to 30% too narrow, by our tests."], "values": {"net_doping_per_cm3": [1e+18, 1e+19, 1e+20, 1e+21], "seebeck_coefficient_microvolt_per_K": {"300 K": [-566, -369, -184, -64], "600 K": [-666, -468, -275, -115], "900 K": [-728, -530, -334, -156]}, "seebeck_coefficient_with_scattering_by_density_of_states_microvolt_per_K": {"300 K": [-507, -312, -134, null], "600 K": [-599, -402, -209, -46], "900 K": [-657, -459, -264, -90]}, "seebeck_coefficient_by_axis_microvolt_per_K": {"a": {"300 K": [-567, -370, -184, -70], "600 K": [-676, -478, -286, -134], "900 K": [-746, -548, -353, -178]}, "c": {"300 K": [-565, -368, -183, -59], "600 K": [-659, -461, -267, -99], "900 K": [-712, -514, -318, -135]}}, "conductivity_over_relaxation_time_1e18_per_ohm_m_s": {"300 K": [0.027, 0.27, 2.6, 22], "600 K": [0.024, 0.24, 2.3, 19], "900 K": [0.019, 0.19, 1.9, 16]}, "conductivity_over_relaxation_time_by_axis_1e18_per_ohm_m_s": {"a": {"300 K": [0.017, 0.17, 1.6, 14], "600 K": [0.015, 0.15, 1.5, 13], "900 K": [0.013, 0.13, 1.3, 12]}, "c": {"300 K": [0.047, 0.47, 4.6, 36], "600 K": [0.04, 0.4, 3.9, 31], "900 K": [0.031, 0.31, 3.0, 24]}}, "undoped_seebeck_coefficient_microvolt_per_K": {"900 K": 260}, "undoped_seebeck_coefficient_with_scattering_by_density_of_states_microvolt_per_K": {"900 K": 172}, "undoped_seebeck_coefficient_by_axis_microvolt_per_K": {"a": {"900 K": -525}, "c": {"900 K": 518}}, "undoped_conductivity_over_relaxation_time_1e18_per_ohm_m_s": {"900 K": 0.00032}, "undoped_conductivity_over_relaxation_time_by_axis_1e18_per_ohm_m_s": {"a": {"900 K": 0.00012}, "c": {"900 K": 0.00073}}, "undoped_carriers_of_each_sign_per_cm3": {"900 K": 6500000000000000.0}, "fermi_level_above_the_conduction_band_bottom_eV": {"300 K": [-0.1, -0.04, 0.03, 0.18], "600 K": [-0.27, -0.15, -0.02, 0.15], "900 K": [-0.47, -0.29, -0.1, 0.11]}, "conductivity_mass_in_electron_masses": {"300 K": [1.0, 1.0, 1.1, 1.3], "600 K": [1.2, 1.2, 1.2, 1.5], "900 K": [1.5, 1.5, 1.5, 1.8]}, "seebeck_mass_in_electron_masses": {"300 K": [1.8, 1.8, 1.8, 2.2], "600 K": [1.9, 1.9, 1.9, 2.1], "900 K": [2.0, 2.0, 2.1, 2.2]}, "highest_power_factor_over_relaxation_time_1e10_W_per_m_K2_s": {"300 K": 9.5, "600 K": 26, "900 K": 39}, "doping_at_that_power_factor_per_cm3": {"300 K": 2e+20, "600 K": 7e+20, "900 K": 9e+20}, "seebeck_coefficient_at_that_power_factor_microvolt_per_K": {"300 K": -136, "600 K": -139, "900 K": -164}, "gap_of_these_bands_eV": 1.76}, "structure": {"cell": {"a": 5.515, "c": 13.615}, "sites": [["Ba", "2b", 0, 0, 0.25], ["Ba", "4f", "1/3", "2/3", 0.5989], ["B", "2c", "1/3", "2/3", 0.25], ["P", "2a", 0, 0, 0], ["O", "6h", 0.4785, 0.957, 0.25]], "relaxed_in": "r²SCAN", "starting_structure": "a measured one from the Crystallography Open Database"}, "ground_state": {"method": "r²SCAN", "program": "dft", "energy_above_hull_meV_per_atom": 0, "magnetic_order": "none"}, "notes_on_the_results": {"notes": ["The bands have a gap of 1.76 eV, against a gap of 1.76 eV without spin–orbit coupling.", "The sums count the calculated bands' states within 1.2 eV of the band edges, with BoltzTraP2's limit on the Fermi function's argument (fd._FD_XMAX) set to 60. For the second set, our script finds the mean squared velocity at each energy in bins of 0.005 meV, on up to eight randomly shifted k-meshes.", "BoltzTraP2 interpolated the bands from 434 k-points that symmetry leaves distinct, and misses further points near the edges by about 1 meV. The crystal's lattice planes lie up to 13.6 Å apart, so each k-point near a band edge was put on a line of 12 across the zone, at right angles to those planes. As a check, the sums were repeated with lines of half as many, and with a Fourier series that is smoother from one line to the next, each time with other random shifts. That changes the given tables of Seebeck coefficients and conductivities by 5% or less, with a coefficient's size taken as at least 86 μV/K and at most 500. Any that it changes by over 5%, or doesn't give, is null, as is an axis's coefficient wherever its conductivity is. So is any mass or power factor that rests on one, or itself changes by over 10%, or whose best doping isn't settled.", "The undoped values hang on the gap, and the coefficient above all on the assumption that electrons and holes have the same relaxation time. At 900 K they hold only for a perfect crystal, since a real one's defects can outnumber so few carriers. At 300 and 600 K so few carriers cross the gap that they aren't given."]}, "run_times": {"this_property": ["r²SCAN+SOC single point with band energies, 5 runs (16 atoms, 32 k-points): from 15 s (bands at 16 k-points) to 2.4 min (bands at 145 k-points) on 16 vCPUs, summing to 5.7 min.", "BoltzTraP2, band interpolation and Boltzmann transport, 3 runs (16 atoms, 12 bands): from 15 s (407 irreducible k-points) to 17 s (434 irreducible k-points) on 4 vCPUs (AMD EPYC), summing to 48 s.", "Together these used 94 vCPU-minutes."]}}